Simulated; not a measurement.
{"formula": "NiO2", "space_group": "R-3m", "property": "band gap under pressure", "method": {"name": "r²SCAN+U+rVV10 (U = 2.4 eV on Ni), from cells of slightly less and more volume with the shape and atoms relaxed, at 0 K", "program": "dft", "known_error": "In our tests of r²SCAN on nine mostly stiff crystals without moments, the gap's dE/d ln V was on average 1.0 eV from the measured one and its dE/dP 7 meV per GPa, though a soft crystal's error per GPa can be many times that."}, "notes": ["Its molecules, chains or layers are only weakly bound to one another, so the modulus, and any slope per GPa, is rough.", "The remaining notes are on the crystal's structure and ground state.", "In a compound of low-spin Fe, Co or Ni without moments, the gap in r²SCAN+U+rVV10 can be too wide as well as too narrow."], "caution": "Some of these results are doubtful; see the notes after them.", "structure": {"cell": {"a": 2.764, "c": 14.424}, "sites": [["Ni", "3a", 0, 0, 0], ["O", "6c", 0, 0, 0.399]], "relaxed_in": "r²SCAN+U+rVV10 (U = 2.4 eV on Ni)", "starting_structure": "a calculated one from the Alexandria database"}, "values": {"gap_slope_with_pressure_meV_per_GPa": -87.6, "gap_slope_with_log_volume_eV": 2.98, "least_direct_gap_slope_with_log_volume_eV": 2.14, "hydrostatic_bulk_modulus_GPa": 34.0}, "ground_state": {"method": "r²SCAN+U+rVV10", "program": "dft", "energy_above_hull_meV_per_atom": 173, "band_gap_eV": 1.69, "magnetic_order": "none"}, "notes_on_the_results": {"notes": ["With 2% less and more volume (steps of 0.02 in ln V), and the shape and atoms relaxed, the pressure changes by +0.80 and −0.57 GPa, which is a bulk modulus of 34.0 GPa. Each 1% of volume changes a by 0.06% and c by 0.89%.", "The r²SCAN+U+rVV10 gap changes by −63 meV when squeezed and by +56 meV when stretched, so dE/d ln V is 2.98 eV and dE/dP is −87.6 meV per GPa.", "The least direct gap changes by −46 meV when squeezed and by +40 meV when stretched, so its dE/d ln V is 2.14 eV and its dE/dP is −62.9 meV per GPa.", "In this method a strain lowers the structure's energy, so it is mechanically unstable, and these results are for it with its symmetry kept.", "The remaining notes are on the crystal's structure and ground state.", "Another structure of this formula, one from the Materials Project in space group R-3m too but with its atoms arranged differently, lies 17 meV per atom below the crystal."]}, "run_times": {"this_property": ["r²SCAN+U+rVV10 relaxation in a fixed cell, 5 runs (3 atoms, 1,323 k-points): from 5 s (1 step) to 10 s (3 steps) on 4 vCPUs (AMD EPYC), summing to 35 s.", "r²SCAN+U+rVV10 single point with band energies, 3 runs (3 atoms, 1,323 k-points, bands at 85 k-points): 5 to 8 s each on 4 vCPUs (AMD EPYC), summing to 21 s.", "Together these used 3.7 vCPU-minutes."]}}